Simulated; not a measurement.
{"formula": "Ti2Te3", "space_group": "R-3", "property": "magnetocrystalline anisotropy and orbital moments", "method": {"name": "r²SCAN with spin–orbit coupling, in the projected form, by second variation, summed by tetrahedra, without the spins' canting", "program": "dft", "known_error": "On 20 ferromagnetic metals in our tests, given their measured structures and orders, it had the measured easy direction for 16 and the anisotropy constant within a factor of two for 10, but another order can reverse its sign. r²SCAN has no unique form for spins that can tilt. On 60 random magnets with small cells, in the DFT code but with smearing, older PAW data and coarser k-meshes, the spin–orbit part in its multicollinear form, which we trust less, differed from the projected form's by a median of 21%, and had the other sign for 6."}, "notes": ["The anisotropy is for 0 K, and includes the dipolar energy. We haven't tested the orbital moments against measurements.", "An element's sites are numbered as they come in the structure.", "The remaining notes are on the crystal's structure and ground state.", "r²SCAN+rVV10 can give a metal moments that are too large, or that the real one lacks, and can choose the wrong order."], "caution": "The crystal's structure or ground state is in some doubt; see the notes after the results.", "values": {"anisotropy_constant_MJ_per_m3": -0.061, "anisotropy_energy_meV_per_magnetic_atom": -0.032, "easy_plane_at_right_angles_to": "c", "direction_is_clear_of_the_k_point_error": true, "spin_magnetisation_T": 0.08, "orbital_moments_μB": {"spins along c": {"Ti1": 0.004, "Ti2": -0.019, "Ti3": -0.006, "Te": 0.006}, "spins along a": {"Ti1": -0.001, "Ti2": -0.016, "Ti3": -0.009, "Te": 0.005}}}, "structure": {"cell": {"a": 6.793, "c": 18.864}, "sites": [["Ti", "3a", 0, 0, 0], ["Ti", "3b", 0, 0, 0.5], ["Ti", "6c", 0, 0, 0.1602], ["Te", "18f", 0.0033, 0.3446, 0.9202]], "relaxed_in": "r²SCAN+rVV10", "starting_structure": "a calculated one from the Materials Project"}, "ground_state": {"method": "r²SCAN+rVV10", "program": "dft", "energy_above_hull_meV_per_atom": 4, "magnetic_order": "ferromagnetic", "kind_of_order_is_decided_in_this_method": false}, "notes_on_the_results": {"notes": ["Spin–orbit coupling is added to the collinear state by second variation. In r²SCAN the spin moments within atomic spheres are Ti1 −0.07, Ti2 0.82, Ti3 0.42, Te −0.04 μB.", "The spins lie in the plane at right angles to c. Along c they cost 0.0318 meV per magnetic atom more, so K = −0.061 MJ/m³, to within about 0.022 from the k-points and how they are summed.", "In meV per magnetic atom, the energy along a less that along c is made of −0.0229 from spin–orbit coupling in second variation with smearing, −0.0074 from removing the smearing and −0.0015 from the dipolar fields between the atoms (without a sample's shape). Half the change in each element's spin–orbit energy is Ti +0.0083, Te −0.0690. That splits what two elements cause together equally between them, and would add up to the first part if second order were exact. Here the shares add up to −0.0607, which is far from it, so they are at best a rough guide to which element causes the anisotropy.", "Orbital moments are means over a site's atoms, projected on orthogonalised (Löwdin) atomic orbitals, in second variation, and positive where parallel to the atom's spin.", "The anisotropy field 2|K|/M would be 1.98 T, but no field, magnetic hardness or energy product is given as a value where μ₀M is under 0.2 T.", "The dipolar part is summed over the spin density of the run without spin–orbit coupling. It leaves out each atom's field on itself, taking an atom to be all the points that lie nearest to it. With touching spheres as the atoms, it would be −0.0014 meV per magnetic atom, in place of −0.0015.", "In its projected form, r²SCAN sees the spin density only along the direction that is being tested, so a tilt of the spins away from that direction has no exchange field. Symmetry lets the spins cant when they lie along some of these directions. The projected form leaves out the energy of that canting, which can exceed the whole anisotropy, and reverse its sign.", "By the DFT code's own check, second variation's spin–orbit part may be off even in sign, through terms of higher order in the coupling or too coarse a k-mesh.", "The finest k-mesh has 1,568 points. The directions' energies are summed on it by tetrahedra, which have no smearing but converge more slowly with the k-mesh. The density, the spin and orbital moments and the elements' shares have a Gaussian smearing of 0.1 eV. The PAW data and the cutoff, of 396 eV, are the defaults of the DFT code.", "The remaining notes are on the crystal's structure and ground state.", "The magnetic order is undecided, since the lowest states are too close to rank with confidence."]}, "run_times": {"this_property": ["r²SCAN single point (10 atoms, 196 k-points, spin-polarised): 18 s on 4 vCPUs (Intel Xeon).", "NumPy and SciPy, dipolar sum over the spin density: 4 s on 4 vCPUs (Intel Xeon).", "r²SCAN single point with force-theorem magnetic anisotropy, continued from the converged state (10 atoms, 196 k-points, 1,568-point k-mesh for the non-self-consistent bands, spin-polarised): 2.3 min on 4 vCPUs (Intel Xeon).", "Together these used 11 vCPU-minutes."]}}